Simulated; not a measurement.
{"formula": "CsAgO", "space_group": "I4/mmm", "property": "point defect", "of": {"defect": "Sr on Ag's site"}, "method": {"name": "DD-RSH-CAM supercell at one k-point, with the atoms held where r²SCAN+rVV10 left them after a search in PBEsol, and corrected for its size", "program": "VASP 6.6.1, with our DFT code for the band gap and the permittivities, and pydefect 0.10.1 for the correction", "known_error": "Seventeen donors' levels were 0.19 eV from measured ones on average, but the six deeper than 0.1 eV were 0.4 off and the worst 1.7."}, "notes": ["Charges from +1 to −1 were calculated, in a supercell of 48 atoms whose images lie 11.8 Å apart. There, at one mean-value k-point, away from Γ, VASP relaxed nine defect structures with PBEsol, and then, with r²SCAN+rVV10, the best at each charge that the defect held. A relaxation stops, often at its first step in the second functional, once it is predicted to gain under 4 meV more in the first or 8 meV in the second, and that gain is counted. One that runs out of steps may have up to 50 meV left. The size correction (after Kumagai and Oba) uses a static permittivity of 6.4 to 7.0 by axis.", "The remaining notes are on the crystal's structure and ground state.", "A measured crystal that otherwise matches it is reported with a distortion to a lower symmetry, which the calculated one lacks.", "r²SCAN+rVV10 puts Cu's and Ag's filled d levels too high, so such a compound's gap is typically 0.8 to 1.5 eV too narrow, and can close."], "caution": "Some of these results are doubtful; see the notes after them.", "structure": {"cell": {"a": 10.131, "c": 6.129}, "sites": [["Cs", "8i", 0.3036, 0, 0], ["Ag", "8h", 0.3572, 0.3572, 0], ["O", "8j", 0.2144, 0.5, 0]], "relaxed_in": "r²SCAN+rVV10", "starting_structure": "a measured one from the Crystallography Open Database"}, "values": {"stable_charges": null, "transition_levels": null}, "ground_state": {"method": "r²SCAN+rVV10", "program": "our DFT code", "energy_above_hull_meV_per_atom": 0, "magnetic_order": "none"}, "notes_on_the_results": {"notes": ["VASP then ran DD-RSH-CAM on three of the defect's structures and on the perfect cell, with the atoms held. Those are the states that were stable in r²SCAN or might become so, and the hybrid hasn't tested any other charge. The valence-band top is the perfect cell's highest level, moved by r²SCAN's step from its k-point to the true top, and the gap of 4.3 eV is DD-RSH-CAM's by our DFT code. DD-RSH-CAM's share of exact exchange falls from 100% at short range to 27% at long range, which is the inverse of the crystal's electronic permittivity, and is half way between at 0.4 Å.", "Its levels in DD-RSH-CAM aren't settled, since at a charge of −1 a carrier has a wide orbital, which in so small a cell gains up to 0.4 eV too much by exchange with itself.", "Counting from the valence-band top, the study from r²SCAN+rVV10's energies, in HSE06's gap of 2.7 eV, has (+1/0) at 2.21 eV. That puts (+1/0) 0.53 eV below HSE06's conduction-band bottom.", "These further numbers aren't settled. By DD-RSH-CAM's own states, at +1, 0 and −1, (+1/0) lies 0.97 eV below the conduction-band bottom, and (0/−1) lies 0.17 eV below the conduction-band bottom. The energy of so spread an electron depends on the cell. At its one k-point, the perfect crystal's lowest empty level lies 0.15 eV above the conduction-band bottom, and the electron gains up to 0.44 eV by exchange with itself.", "The remaining notes are on the crystal's structure and ground state.", "The crystal's relaxation began in space group I4/m with 12 atoms in the primitive cell, and ended within 0.03 Å of the higher symmetry of space group I4/mmm.", "Learned potentials relaxed some other structures of this formula and put them higher, and DFT didn't calculate them, so one may still be lower."]}, "run_times": {"this_property": ["Our DFT code, r²SCAN DFPT permittivity and Born charges with their ground state (12 atoms, 45 k-points, further k-points of its own for the field's response): 19 s on 16 vCPUs (AMD EPYC).", "Our DFT code, RPA@r²SCAN dielectric matrix at one q-point with its ground state (12 atoms, 3 k-points, 1,312 empty bands, 150 eV screening cutoff): 53 s on 16 vCPUs (Intel Xeon).", "Our DFT code, DD-RSH-CAM single point (12 atoms, 45 k-points): 35 s on 16 vCPUs (AMD EPYC).", "Our DFT code, r²SCAN single point, 2 runs (12 atoms): 8 s (32 k-points) and 17 s (160 k-points) on 4 vCPUs (AMD EPYC).", "Our DFT code, r²SCAN single point with band energies, 2 runs (12 atoms, 32 k-points): 7 s (bands at 3 k-points) and 16 s (bands at 34 k-points) on 4 vCPUs (AMD EPYC).", "Our DFT code, HSE06 single point (12 atoms, 45 k-points): 41 s on 16 vCPUs (AMD EPYC).", "Our DFT code, r²SCAN single point with band energies (12 atoms, 81 k-points, bands at 4 k-points): 13 s on 4 vCPUs (AMD EPYC).", "Our DFT code, r²SCAN DFPT Γ-point phonons, permittivity and Born charges with their ground state (12 atoms, 45 k-points, further k-points of its own for the field's response): 34 s on 16 vCPUs (AMD EPYC).", "pydefect, finite-size charge corrections, 10 runs: 2 to 3 s each on 4 vCPUs, summing to 22 s.", "Its runs, timed or not, include those on the perfect crystal, and the semilocal search for the defect's structures."]}}